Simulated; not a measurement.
{"formula": "ZnTiSiO5", "space_group": "Cc", "property": "refractive index and optical absorption", "method": {"name": "r²SCAN by independent particles, moved to HSE06's gap, without excitons, local fields, phonons or spin–orbit coupling", "program": "dft", "known_error": "In our tests on 54 crystals with direct gaps over 1.2 eV, it missed the refractive index measured below the gap by 3% on average, while Abbe numbers were about a quarter too high, and absorption near the edge was often only half the measured."}, "notes": ["The onsets share the error of HSE06's gap. In our tests on 35 oxides of early transition metals to which it gave over 4 eV, HSE06's gap was always wider than the measured one, mostly an edge of absorption, by 1.0 eV on average.", "The remaining notes are on the crystal's structure and ground state.", "In a wide-gap oxide of Ti, V, Nb, Ta, Mo or W, the gap in r²SCAN is typically 0 to 15% below the measured edge of absorption, by our tests."], "values": {"refractive_index_at_long_wavelengths": 1.9, "electronic_permittivity": 3.62, "refractive_index_at_589_nm": 1.95, "refractive_index_at_589_nm_by_polarisation": {"at 43° from a": 1.92, "along b": 1.93, "at 17° from c": 1.99}, "birefringence_at_long_wavelengths": 0.066, "birefringence_at_589_nm": 0.073, "abbe_number": 29, "onset_of_direct_absorption_at_1_per_μm_eV": 5.02, "onset_above_band_gap_eV": 0.22, "onset_of_direct_absorption_at_10_per_μm_eV": 5.15, "direct_absorption_at_589_nm_per_μm": 0, "efficiency_of_an_ideal_solar_cell_0.5_μm_thick_by_direct_absorption_percent": 0.0}, "structure": {"cell": {"a": 7.099, "b": 8.088, "c": 7.268, "beta": 115.95}, "sites": [["Zn", "4a", 0, 0.2072, 0], ["Ti", "4a", 0.1207, 0.4926, 0.3513], ["Si", "4a", 0.1398, 0.154, 0.6275], ["O", "4a", 0.0749, 0.2723, 0.773], ["O", "4a", 0.1373, 0.4114, 0.1265], ["O", "4a", 0.2091, 0.2741, 0.4873], ["O", "4a", 0.3397, 0.0425, 0.7721], ["O", "4a", 0.4517, 0.4715, 0.9916]], "relaxed_in": "r²SCAN", "starting_structure": "a calculated one from the Alexandria database"}, "ground_state": {"method": "r²SCAN", "program": "dft", "energy_above_hull_meV_per_atom": 52, "magnetic_order": "none"}, "notes_on_the_results": {"notes": ["Every transition is moved up by 1.33 eV, which makes the least direct gap 4.83 eV, as in HSE06. The band gap in HSE06 is 4.80 eV, and without phonons nothing is absorbed between the two.", "The transition across r²SCAN's least direct gap, at Γ, is weak: its Kane energy 2|p|²/m is 0.03 eV, as a mean over polarisations. The first transition at that point whose mean Kane energy is 1 eV or more lies 0.58 eV higher.", "The polarisations' onsets lie close together: their spread, from where one reaches 1 per μm to where all do, is 0.05 eV.", "Up to 12 eV, the mean ε₂, smoothed, has peaks of 5.2 at 5.9 eV and 3.3 at 8.3 eV."]}, "run_times": {"this_property": ["HSE06 single point with band energies (16 atoms, 30 k-points, bands at 5 k-points): 29 s on 16 vCPUs (AMD EPYC).", "r²SCAN single point with independent-particle optics, 2 runs (16 atoms, 96 k-points): 29 s (1 k-point for the optics, 35 empty bands) and 4.5 min (54 empty bands) on 4 vCPUs (AMD EPYC).", "Together these used 28 vCPU-minutes."]}}